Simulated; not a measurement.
{"formula": "TlInZrCl6", "space_group": "P-31c", "property": "Bader charges", "method": {"name": "r²SCAN+rVV10, with Bader's analysis of the density", "program": "our DFT code", "known_error": "In our tests on over 100 crystals, our DFT code's and VASP's mean charges of an element differed by 0.01 e in the median, and by about 0.3 e at most, in perchlorates, where our DFT code's match a calculation with all the electrons."}, "notes": ["A Bader charge is not an oxidation state: in a salt it's usually smaller, and in an alloy it also counts how the atoms share the space.", "Our own script averages the atoms' charges, and gives any maximum of the density on a bond between two like atoms of a non-metal or metalloid to those atoms.", "The values leave out spin–orbit coupling.", "The remaining notes are on the crystal's structure and ground state.", "The gap of a halide in r²SCAN+rVV10 is typically 25 to 35% too narrow, by our tests."], "structure": {"cell": {"a": 7.562, "c": 11.397}, "sites": [["Tl", "2b", 0, 0, 0], ["In", "2c", "1/3", "2/3", 0.25], ["Zr", "2d", "2/3", "1/3", 0.25], ["Cl", "12i", 0.0629, 0.3991, 0.6261]], "relaxed_in": "r²SCAN+rVV10", "starting_structure": "a calculated one from the Alexandria database"}, "values": {"mean_charges_e": {"Tl": 0.8, "In": 0.86, "Zr": 2.44, "Cl": -0.68}, "mean_basin_volumes_Å3": {"Tl": 33.1, "In": 32.0, "Zr": 11.7, "Cl": 33.3}}, "ground_state": {"method": "r²SCAN+rVV10", "program": "our DFT code", "energy_above_hull_meV_per_atom": 58, "magnetic_order": "none"}, "notes_on_the_results": {"notes": ["The basins leave out 2% of the cell, where the density is under 0.001 electrons per bohr³."]}, "run_times": {"this_property": ["Our DFT code, r²SCAN+rVV10 single point with Bader charges (18 atoms, 81 k-points): 15 s on 16 vCPUs (Intel Xeon)."]}}